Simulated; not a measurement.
{"formula": "Cu2MoS4", "space_group": "P-42m", "property": "point defect", "of": {"defect": "interstitial Cu"}, "method": {"name": "r²SCAN+rVV10 supercell at one k-point, searched from several starting structures in PBEsol, corrected for its size, and set against HSE06's band edges", "program": "VASP 6.6.1, with our DFT code for the band edges and the permittivity, and pydefect 0.10.1 for the correction"}, "notes": ["Charges from +3 to −3 were calculated, in a supercell of 56 atoms whose images lie 10.7 Å apart. There, at one mean-value k-point, away from Γ, VASP relaxed 14 defect structures with PBEsol, and then, with r²SCAN+rVV10, the best at each charge that the defect held. A relaxation stops, often at its first step in the second functional, once it is predicted to gain under 4 meV more in the first or 8 meV in the second, and that gain is counted. One that runs out of steps may have up to 50 meV left. The size correction (after Kumagai and Oba) uses a static permittivity of 5.0 to 7.7 by axis.", "Where Cu has a partly filled d or f shell, its levels are less sure, since r²SCAN misplaces such a shell.", "The remaining notes are on the crystal's structure and ground state.", "r²SCAN+rVV10 puts Cu's and Ag's filled d levels too high, so such a compound's gap is typically 0.6 to 1.1 eV too narrow, and can close."], "caution": "Some of these results are doubtful; see the notes after them.", "values": {"host_band_gap_eV": 1.83, "stable_charges": [1, 0], "transition_levels": [{"charges": "+1/0", "above_valence_band_eV": 0.64, "below_conduction_band_eV": 1.19}], "formation_energy_with_fermi_level_at_valence_band_top_eV": {"+1": -0.33, "0": 0.31, "-1": 2.43}, "formation_energy_with_fermi_level_in_mid_gap_eV": 0.31, "growth_for_these_energies": {"favours_the_defect": "most", "chemical_potentials_from_elements_at_0_K_eV": {"Cu": -0.17}, "in_equilibrium_with": ["the phases into which the crystal would decompose, in its place", "solid CuS from our own calculations", "solid Cu₃S₂ (structure by analogy)"]}, "opposite_growth": {"chemical_potentials_from_elements_at_0_K_eV": {"Cu": -0.52}, "in_equilibrium_with": ["the phases into which the crystal would decompose, in its place", "solid CuS from our own calculations", "solid CuS₂ from the Materials Project"], "adds_to_formation_energy_eV": 0.35}, "unpaired_electrons": {"+1": 0, "0": 1}, "capture_of_a_carrier": {"charge_before": 1, "captures": "electron", "zero_phonon_line_eV": 1.19, "relaxation_energy_eV": 0.82, "mean_phonon_energy_meV": null, "huang_rhys_factor": null, "classical_barrier_to_nonradiative_capture_eV": null, "emission_peak_if_radiative_eV": null, "emission_width_at_300_K_eV": null}}, "structure": {"cell": {"a": 5.36, "c": 5.166}, "sites": [["Cu", "2e", 0.5, 0, 0], ["Mo", "1a", 0, 0, 0], ["S", "4n", 0.2404, 0.2404, 0.2494]], "relaxed_in": "r²SCAN+rVV10", "starting_structure": "a calculated one from the Alexandria database"}, "ground_state": {"method": "r²SCAN+rVV10", "program": "our DFT code", "energy_above_hull_meV_per_atom": 75, "magnetic_order": "none"}, "notes_on_the_results": {"notes": ["Aligned by the mean electrostatic potential, HSE06's valence-band top lies 0.49 eV below r²SCAN+rVV10's, and its conduction-band bottom 0.18 eV above r²SCAN+rVV10's, whose gap is 1.16 eV with the supercell's settings. Unless it is said below, a deep level stays put while those edges move, so its depth changes by that edge's shift.", "No negative state was found to be stable in the gap (though the crossing (0/−1) lies only 0.29 eV inside the conduction band).", "At a charge of +1, it has 3 S at 2.29 Å and 2 Cu at 2.61 Å. At a charge of 0, with one unpaired electron and 79% of the atoms' spin on two Mo, it has 4 S at 2.27 Å.", "These energies put the crystal 75 meV per atom above its competing phases of other formulas, so it is taken as level with them, which narrows the chemical potentials' range or fixes them. From its element at 0 K, whatever else that would form, it costs 0.17 eV less.", "At a charge of +1 the defect can capture an electron from the conduction-band bottom, which frees 1.19 eV. The atoms then rearrange, by 22.1 amu^½ Å in mass-weighted distance, and give 0.82 eV to phonons, so the emission peaks at 0.36 eV. An atom moves by 1.5 Å or more, so that distance is too long if a like site lies nearer. By the forces that set off that motion, the phonons' mean energy is 6 meV, and so the Huang–Rhys factor is 136. That makes the band 0.17 eV wide at half its height in the cold, and 0.49 eV at 300 K. The two states' parabolas cross 0.04 eV up, which is the classical barrier to capture without light. Any error in HSE06's gap passes into these energies. One pair of parabolas doesn't describe so long a move, so the phonons' energy, the Huang–Rhys factor and the barrier can't be trusted. By these energies so much of what the capture frees goes to phonons that it would hardly give light, so its peak and width are only for information. In our tests in GaN, this method's emission peaks were 0.15 to 0.9 eV too low.", "With the Fermi level less than 0.33 eV above the valence-band top its energy is below zero, so it would form until it had pushed the Fermi level back. No growth is in equilibrium with so unstable a crystal. Its own atoms' chemical potentials are on average 0.08 eV higher than those that are used, and one element's may be many times that, which would shift the formation energies, but not the levels.", "At a charge of −1, where it isn't stable, the last carriers may be the band's own, which only so small a cell holds near the defect. Each charge's spin was chosen at a k-point that splits degenerate levels, and in PBEsol unless another came close there, so a higher one may be the true one. Only its likeliest places were calculated, so a lower one may have been missed. Only the nearest neighbours are listed, so longer bonds may be left out.", "The remaining notes are on the crystal's structure and ground state.", "Another structure of this formula, one built by analogy with a form of Cu₂WS₄, in space group I-42m, lies 7 meV per atom below the crystal."], "on_the_method": {"known_error": "This sort of defect wasn't checked systematically, but donors' levels deeper than 0.1 eV were 0.4 eV from measured ones on average, and anion vacancies' 0.6 eV; formation energies were 0.5 eV off for Schottky and Frenkel pairs, nearly all in halides, and a like calculation of neutral oxygen vacancies was 0.8 eV off."}}, "run_times": {"this_property": ["Our DFT code, r²SCAN single point, 2 runs (7 atoms): 6 s (54 k-points) and 12 s (250 k-points) on 4 vCPUs (AMD EPYC).", "Our DFT code, r²SCAN single point with band energies, 2 runs (7 atoms, 54 k-points): 8 s (bands at 62 k-points) and 10 s (bands at 24 k-points) on 4 vCPUs (AMD EPYC).", "Our DFT code, HSE06 single point with band energies (7 atoms, 108 k-points, bands at 7 k-points): 61 s on 16 vCPUs (AMD EPYC).", "Our DFT code, r²SCAN single point with band energies (7 atoms, 128 k-points, bands at 4 k-points): 7 s on 4 vCPUs (Intel Xeon).", "Our DFT code, r²SCAN DFPT Γ-point phonons, permittivity and Born charges with their ground state (7 atoms, 96 k-points, further k-points of its own for the field's response): 15 s on 16 vCPUs (AMD EPYC).", "pydefect, finite-size charge corrections, 15 runs: 2 s each on 4 vCPUs (AMD EPYC), summing to 30 s.", "Its runs, timed or not, include those on the perfect crystal, and any on an element, but not those behind its hull of competing phases."]}}